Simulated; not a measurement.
{"formula": "V3RhN", "space_group": "Pm-3m", "property": "optical response and colour of a metal", "method": {"name": "r²SCAN", "program": "dft", "known_error": "In our tests on 21 metals, its reflectance near 633 nm missed the measured one by 4 percentage points in the median, but by 19 to 28 in copper, TiN and AuAl₂, and in an earlier test by 38 in VN."}, "notes": ["The spectrum is that of independent particles, without local fields or spin–orbit coupling. The free electrons' damping isn't calculated, but taken as 0.1 eV. The transitions between bands are smeared by 0.1 eV, and their lifetimes, which would smooth peaks and dips, are left out.", "A reflectance is a flat surface's at normal incidence, and the colour is that of its mirror reflection in daylight. They and ε are means over polarisations. The film is free-standing and has that mean ε, and the sunlight is AM1.5G. The sphere is far smaller than the wavelength, and a value for a range is a mean over photon energy. The dip is the lowest clear local minimum from 390 to 750 nm, and its place is only rough.", "These are the figures of the magnetic order that is given, and can change much with that order. The plasma energy and colour can be far off if the moments are false. Its magnetic order, with its orbitals, has less symmetry than the structure, and so adds to any difference between polarisations. Domains, or warmth, would average that part out.", "The lowest plasmon is taken as the first energy at which ε₁ rises through zero with an ε₂ under 2, or under 5 if that zero is sharp. The strongest peak of energy loss can lie far higher. Over 8 eV ε₁ often grazes zero, so the plasmon can be many eV wide, and another zero could have counted. Its energy hasn't been tested against measurement.", "The remaining notes are on the crystal's structure and ground state.", "r²SCAN can give a metal moments that are too large, or that the real one lacks, and can choose the wrong order."], "structure": {"cell": {"a": 3.9}, "sites": [["V", "3c", 0, 0.5, 0.5], ["Rh", "1a", 0, 0, 0], ["N", "1b", 0.5, 0.5, 0.5]], "relaxed_in": "r²SCAN", "starting_structure": "a calculated one from the Alexandria database"}, "values": {"unscreened_plasma_energy_of_free_electrons_eV": 3.88, "polarisation_of_plasmon_and_onset": "in the direction in which the crystal conducts best", "lowest_plasmon_eV": 13.11, "interband_onset_eV": null, "reflectance_percent": {"450 nm": 59, "550 nm": 56, "633 nm": 61, "650 nm": 61}, "permittivity_at_633_nm": {"ε1": -2.7, "ε2": 29}, "dip_in_reflectance": {"wavelength_nm": 550, "reflectance_percent": 56}, "interband_ε2": {"0.5 eV": 57, "0.75 eV": 57, "1 eV": 54, "1.25 eV": 41, "1.5 eV": 36, "2 eV": 27, "3 eV": 20, "5 eV": 9.0}, "plasmonic_quality_−ε1/ε2_at_633_nm": 0.09, "colour_CIELAB": {"L*": 81, "a*": 3, "b*": -1, "C*": 3}, "sunlight_absorbed_by_an_opaque_piece_percent": 37, "daylight_through_a_10_nm_film_percent": 17, "width_of_hyperbolic_range_eV": null, "absorption_of_a_small_sphere_in_water_um2_per_um3": {"400 to 700 nm": 11, "700 to 1350 nm": 3.6}, "mean_interband_ε2_from_800_to_2500_nm": 49}, "ground_state": {"method": "r²SCAN", "program": "dft", "energy_above_hull_meV_per_atom": 78, "magnetic_order": "antiferromagnetic"}, "notes_on_the_results": {"notes": ["The free electrons' plasma energy is 3.88 eV (4.1 at 22° from a, 4.1 at 22° from b and 3.5 along c). The plasmon is given for light polarised in the direction in which the crystal conducts best. That polarisation's ε₁ first rises through zero at 0.88 eV, but with an ε₂ of 54 that is too damped to count as a plasmon. The lowest zero that is sharp, or has little loss, is the plasmon at 13.11 eV.", "For light polarised in the direction in which the crystal conducts best, the ε₂ of the transitions between bands is already over 1 at 0.3 eV, the lowest energy that is looked at, so no onset is given. A clear window, in which it stays under 1 just above the plasmon, is looked for only where the plasmon lies under 5 eV.", "At 633 nm, depending on the polarisation, the reflectance runs from 60 to 63%, a contrast of 3 points.", "The absorption of a small sphere of it in water has no strong, clear peak between 0.5 and 5 eV, but rises to 59 μm² per μm³ by 5 eV. The sphere's plasmon needs ε₁ near −3.5 and a small ε₂.", "From 1.22 eV to 1.62 eV, ε₁ is negative for one polarisation and positive for another, and that is the widest of several such stretches. But to count as hyperbolic it has to be larger in size than ε₂ in both, and no such range is 0.05 eV wide. Within that stretch it comes nearest at 1.36 eV, where ε is −1.2 + 38i along b and 2.4 + 41i along c.", "The order of its spins splits polarisations that the structure makes alike, so its contrast between polarisations and any hyperbolic range may owe something to that order, and aren't given as values."]}, "run_times": {"this_property": ["r²SCAN single point with independent-particle optics (10 atoms, 1,024 k-points, 142 bands, k·p interpolation between the k-points, spin-polarised): 82 s on 16 vCPUs (AMD EPYC)."]}}